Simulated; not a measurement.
{"formula": "SrLaBi", "space_group": "P4/nmm", "property": "Bader charges", "method": {"name": "r²SCAN+rVV10, with Bader's analysis of the density", "program": "our DFT code", "known_error": "In our tests on over 100 crystals, our DFT code's and VASP's mean charges of an element differed by 0.01 e in the median, and by about 0.3 e at most, in perchlorates, where our DFT code's match a calculation with all the electrons."}, "notes": ["A Bader charge is not an oxidation state: in a salt it's usually smaller, and in an alloy it also counts how the atoms share the space.", "Our own script averages the atoms' charges, and gives any maximum of the density on a bond between two like atoms of a non-metal or metalloid to those atoms.", "The values leave out spin–orbit coupling."], "caution": "Some of these results are doubtful; see the notes after them.", "structure": {"origin_choice": 2, "cell": {"a": 4.825, "c": 9.298}, "sites": [["Sr", "2c", 0.25, 0.25, 0.3539], ["La", "2a", 0.75, 0.25, 0], ["Bi", "2c", 0.25, 0.25, 0.7266]], "relaxed_in": "r²SCAN+rVV10", "starting_structure": "a calculated one from the Alexandria database"}, "values": {"mean_charges_e": null}, "ground_state": {"method": "r²SCAN+rVV10", "program": "our DFT code", "energy_above_hull_meV_per_atom": 35, "magnetic_order": "ferromagnetic", "kind_of_order_is_decided_in_this_method": false}, "notes_on_the_results": {"notes": ["A run for this analysis departs from the ground state's: a moment differs by 0.19 μB. So one of the two isn't converged, or they are in different states. For that reason its figures, which follow, don't count as the crystal's values.", "Bader charges, in e, as each element's mean: Sr +1.33, La +0.53 and Bi −1.86.", "The atoms' regions have mean volumes, in Å³, of: Sr 22.8, La 31.9 and Bi 53.5.", "The remaining notes are on the crystal's structure and ground state.", "The magnetic order is undecided, since a rougher run with opposed spins, which are slight within the atomic spheres, ended near or below parallel spins and wasn't followed up. DFT often gives a metal weak moments that the real one lacks, so this one's may not be real."]}, "run_times": {"this_property": ["Our DFT code, r²SCAN+rVV10 single point with Bader charges (6 atoms, 400 k-points, spin-polarised): 3.5 min on 4 vCPUs (Intel Xeon)."]}}